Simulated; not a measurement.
{"formula": "Li2CaAl2Ge2", "space_group": "R-3m", "property": "orbital make-up of the electronic states", "method": {"name": "r²SCAN, with Löwdin's projections of the states", "program": "our DFT code", "known_error": "In our tests on 61 crystals, our DFT code and VASP agreed within 0.05 eV on a centre and 1 point on a share nine times in ten, but another choice of orbitals often changes a share by 10 to 60% of itself, and typically moves a centre by 0.1 eV, or by 0.3 for an early metal's d and 0.7 for a metal's p."}, "notes": ["Our DFT code projects the states on free atoms' orbitals, made orthogonal by Löwdin's method, and our own script averages over energy, so counts and shares are approximate.", "A shell's centre is the mean energy of the middle 80% of its filled states, over all its element's atoms, and its marks are the means around their 10% and 90% points. Its count includes its share of the bonds, so a formally empty shell has one too.", "Energies are from the Fermi level, and states are counted down to −17 eV. A shell may have gaps between its marks, so its centre is a mean and needn't be a level. Weight in a distant band can pull a mark far out, and the centre too.", "Densities of states are of both spins, and are converged to about 5%, except beside narrow peaks and in dips. Those at the Fermi level are averaged over about 0.1 eV, so beside a steep edge they take in its tail.", "The rest of the states lies in shells that aren't named, such as most elements' outer s, or in no orbital, as between the atoms. Most metals' empty p shells aren't projected on, so their neighbours' counts and shares take in part of that weight.", "The empty d shell of Ca is projected on for the shares, and not for the counts.", "The d shell of Ca is wide enough to take in part of the neighbours' states, so its weight at the Fermi level can be too high."], "values": {"filled_shells": {"Al 3p": {"electrons_per_atom": 2.3, "centre_eV": -4.32, "lower_mark_eV": -9.7, "upper_mark_eV": -1.7}, "Ge 4s": {"electrons_per_atom": 1.4, "centre_eV": -9.26, "lower_mark_eV": -10.7, "upper_mark_eV": -4.3}, "Ge 4p": {"electrons_per_atom": 3.6, "centre_eV": -3.28, "lower_mark_eV": -6.1, "upper_mark_eV": -1.4}}, "states_at_the_fermi_level_per_eV_per_atom": 0.12, "mean_states_per_eV_per_atom_in_ranges_from_the_fermi_level": {"−1.5 to 0 eV": 0.13, "−0.3 to 0 eV": 0.073, "0 to 0.3 eV": 0.14, "0 to 1.5 eV": 0.41}, "shares_at_the_fermi_level_percent": {"Ca 3d": 27, "Ge 4p": 20, "Al 3p": 18, "Ge 4s": 6, "the rest": 30}, "states_at_the_fermi_level_per_eV_per_atom_of_its_element": {"Ca 3d": 0.23, "Al 3p": 0.076, "Ge 4s": 0.025, "Ge 4p": 0.085}}, "structure": {"cell": {"a": 4.258, "c": 24.678}, "sites": [["Li", "6c", 0, 0, 0.1483], ["Ca", "3a", 0, 0, 0], ["Al", "6c", 0, 0, 0.4431], ["Ge", "6c", 0, 0, 0.2567]], "relaxed_in": "r²SCAN", "starting_structure": "a calculated one from the Alexandria database"}, "ground_state": {"method": "r²SCAN", "program": "our DFT code", "energy_above_hull_meV_per_atom": 17, "magnetic_order": "none"}, "notes_on_the_results": {"notes": ["Within 1.5 eV of the Fermi level the density of states, per eV and atom and averaged over about 0.1 eV, is highest (0.73) at the upper end of that range. Within 1.5 eV of the Fermi level it is lowest (0.052) at −0.25 eV."]}, "run_times": {"this_property": ["Our DFT code, r²SCAN single point with density of states, 2 runs (7 atoms, 10×10×10 k-mesh, 18×18×18 k-mesh for the density of states): 28 to 30 s each on 16 vCPUs (Intel Xeon).", "Of these, the runs added for the analysis of the shells (methods run: r²SCAN) used 8.0 vCPU-minutes.", "Of these, the runs added for the analysis of the Fermi level (methods run: r²SCAN) used 7.5 vCPU-minutes.", "A calculation may also rest on runs that weren't added for it."]}}